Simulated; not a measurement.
{"formula": "Zr3Ni4Sb2As2", "space_group": "I-42m", "property": "electronic permittivity and Born charges", "method": {"name": "HSE06 perturbation theory, with the ions held, on the structure from r²SCAN", "program": "dft", "known_error": "In our tests of HSE06 on 19 crystals without moments, the electronic permittivity was typically 2% from the measured one, and at worst 35% too low."}, "notes": ["The structure's stability wasn't tested in HSE06.", "The values leave out spin–orbit coupling."], "caution": "Some of these results are doubtful; see the notes after them.", "values": {"electronic_permittivity": null, "refractive_index": null, "principal_refractive_indices": null, "birefringence": null, "reflectance_below_the_gap": null, "electronic_polarisability_Å3_per_formula_unit": null, "electronic_permittivity_tensor": null, "born_charges_e": null}, "structure": {"cell": {"a": 5.995, "c": 11.486}, "sites": [["Zr", "2a", 0, 0, 0], ["Zr", "4d", 0, 0.5, 0.25], ["Ni", "8i", 0.2433, 0.2433, 0.1225], ["Sb", "4e", 0, 0, 0.2653], ["As", "4c", 0, 0.5, 0]], "relaxed_in": "r²SCAN", "starting_structure": "a calculated one from the Open Quantum Materials Database"}, "ground_state": {"method": "r²SCAN", "program": "dft", "energy_above_hull_meV_per_atom": 70, "magnetic_order": "none"}, "notes_on_the_results": {"notes": ["Those differ slightly, which adds to the error of any difference between the runs, and can by itself fail a check.", "The numbers that follow are only as calculated, and are too unsure to count as results. The response to a field didn't converge with the k-points of our usual mesh, and no finer one was run.", "Electronic permittivity ε∞, with the ions held: 16.27 in the plane of a and b and 15.28 along c, with a mean of 15.94. Well below the gap and above the vibrations, the mean gives a refractive index of 3.992, and the birefringence is 0.124, with the lower index for a field along c.", "Born charges in e, as means over directions: Zr1 +3.08 (principal values +2.49, +3.38 and +3.38), Zr2 +2.80, Ni −2.53 (principal values −3.02, −2.62 and −1.96), Sb +0.90 (principal values +0.74, +0.77 and +1.19), As −0.17 (principal values −0.67, −0.41 and +0.58).", "Where the gap without exact exchange is narrow or closed, as it is here, HSE06's electronic permittivity can be far off.", "The remaining notes are on the crystal's structure and ground state.", "Without spin–orbit coupling, a narrow gap in r²SCAN of a compound of Sb, Te, Hg or Tl can be too wide as well as too narrow."]}, "run_times": {"this_property": ["HSE06 single point (11 atoms, 36 k-points): 24 s on 16 vCPUs (Intel Xeon).", "HSE06 DFPT permittivity and Born charges with their ground state (11 atoms, 36 k-points): 28 min on 16 vCPUs (Intel Xeon).", "r²SCAN DFPT permittivity and Born charges with their ground state (11 atoms, 36 k-points): 4.3 min on 4 vCPUs (Intel Xeon).", "r²SCAN DFPT permittivity and Born charges with their ground state (11 atoms, 147 k-points, further k-points of its own for the field's response): 46 s on 16 vCPUs (Intel Xeon).", "Together these used 8.0 vCPU-hours."]}}